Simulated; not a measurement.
{"formula": "Zr4AsP2", "space_group": "Cmcm", "property": "relaxed structure and formation energy", "method": {"name": "r²SCAN", "program": "dft", "known_error": "On compounds other than oxides and halides in our tests, it missed measured formation enthalpies by 0.06 eV per atom and volumes by 1.6% on average. Its competing phases and elements may have used any of our builds. Put on one zero, their energies agreed within 0.13 meV per atom in nine of ten, but about one magnetic run in fifty ended in another state."}, "notes": ["A learned potential took the relaxation's first steps, and DFT finished it. No distortion of lower symmetry was looked for, except any that an order of spins or orbitals brings, so the crystal may be unstable against one.", "The hull is built from a list of measured and predicted phases of these elements, in the same method. Most of those were relaxed by a learned potential and then loosely by DFT, which in a few left the potential's cell as it was.", "In our tests the cohesive energies of 22 transition metals missed by 0.4 eV per atom on average, and a compound carries its elements' errors in proportion.", "The states at the Fermi level are averaged over about 0.1 eV.", "A label such as Zr1 counts that element's sites, in the structure's order.", "Our list of phases has no other structure of this formula, so none was compared."], "values": {"formation_energy_eV_per_atom": -1.286, "energy_above_hull_meV_per_atom": 100, "cohesive_energy_eV_per_atom": 5.91, "band_gap_eV": 0.0, "states_at_fermi_level_per_eV_per_atom": 0.58, "unenhanced_sommerfeld_coefficient_mJ_per_K2_per_mol_of_atoms": 1.36, "density_g_per_cm3": 6.01, "volume_Å3_per_atom": 19.79, "magnetic_order": "none", "dimensions_of_bonding": 3, "is_polar": false, "nearest_neighbours_Å": {"Zr–P": 2.5, "Zr–As": 2.71}, "neighbours": {"Zr1": "4 P at 2.60 Å, 2 As at 3.34 Å and 12 Zr at 3.58 to 3.74 Å [ZrP₄As₂ octahedron, uneven bonds]", "Zr2": "2 P at 2.50 Å, 2 As at 2.71 Å and 12 Zr at 3.55 to 3.79 Å", "Zr3": "3 P (1 at 2.51 and 2 at 2.57 Å), 2 As at 2.87 Å and 11 Zr at 3.21 to 3.79 Å", "As": "8 Zr (2 at 2.71, 4 at 2.87 and 2 at 3.34 Å)", "P": "6 Zr at 2.50 to 2.60 Å"}, "lowest_mixture_of_other_formulas": [{"formula": "Zr3P2", "space_group": "Pnma", "share_of_atoms": 0.536, "formation_energy_eV_per_atom": -1.387, "structure_is_by_analogy": true}, {"formula": "Zr2AsP", "space_group": "P6_3/mmc", "share_of_atoms": 0.286, "formation_energy_eV_per_atom": -1.499, "structure_is_by_analogy": true}, {"formula": "Zr3As2", "space_group": "Pnma", "share_of_atoms": 0.179, "formation_energy_eV_per_atom": -1.201, "structure_is_from": "the Materials Project"}], "energy_above_that_mixture_meV_per_atom": 100}, "structure": {"cell": {"a": 3.742, "b": 11.979, "c": 12.361}, "sites": [["Zr", "4a", 0, 0, 0], ["Zr", "4c", 0, 0.4418, 0.25], ["Zr", "8f", 0, 0.2719, 0.6201], ["As", "4c", 0, 0.1052, 0.25], ["P", "8f", 0, 0.3632, 0.0624]], "relaxed_in": "r²SCAN", "before_relaxation": {"source": "a calculated one from the Alexandria database", "space_group": "Cmcm", "cell": {"a": 3.748, "b": 11.99, "c": 12.423}, "sites": [["Zr", "4a", 0, 0, 0], ["Zr", "4c", 0, 0.443, 0.25], ["Zr", "8f", 0, 0.2717, 0.6197], ["As", "4c", 0, 0.107, 0.25], ["P", "8f", 0, 0.3635, 0.0626]]}}, "notes_on_the_results": {"notes": ["Through its 2 As and 4 P, Zr1 shares edges with 12 Zr, and corners with 10 Zr (Zr–P/As–Zr 135 to 179°). Through its 2 As and 2 P, Zr2 shares edges with 6 Zr, and corners with 12 Zr (Zr–P/As–Zr 87 to 176°). Through its 2 As and 3 P, Zr3 shares edges with 9 Zr, and corners with 11 Zr (Zr–P/As–Zr 89 to 179°).", "The formation energy is relative to ω-Zr (lower in r²SCAN than its usual form), black As (not its usual form) and black P (measured enthalpies usually start from red P or else from white P, which lies higher).", "No lower state came from starting with parallel spins."]}, "run_times": {"relaxation_and_ground_state": ["The learned potential PET-MAD, first guess at the structure, which DFT may not use (14 atoms): 18 s on 4 vCPUs (AMD EPYC).", "r²SCAN single point, 2 runs (14 atoms): 19 s (180 k-points, light settings) and 25 s (40 k-points, spin-polarised) on 4 vCPUs (Intel Xeon).", "r²SCAN single point, 3 runs (14 atoms): from 14 s (180 k-points, spin-polarised, light settings) to 17 s (324 k-points) on 16 vCPUs (Intel Xeon), summing to 47 s.", "r²SCAN relaxation (14 atoms, 180 k-points, 6 steps): 19 s on 16 vCPUs (Intel Xeon).", "r²SCAN single point with band energies (14 atoms, 192 k-points, bands at 147 k-points): 27 s on 16 vCPUs (Intel Xeon).", "Together these used 29 vCPU-minutes."]}}